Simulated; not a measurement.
{"subject": "A step of wet etching: the Si–Si bond of SiH(SiH₃)F–SiH₃, attacked in water by HO₂⁻, as an oxidant, with 3 further water molecules", "context": "The cluster is a free molecule that stands for one site of silicon, with no lattice to hold it. The etchant is met in the SC-1 clean. Clusters and etchants are crossed systematically, so this needn't be a workable etch, and one step's rate isn't a film's etch rate.", "cluster_smiles": "F[SiH:1]([SiH3])[SiH3:2]", "etchant_smiles": "[O-:3][OH:4]", "numbered_atoms": "1 is the centre, 2 leaves it, and 3 or an atom like it attacks, and parts from 4. Protons on N, O, S and halogens are free to move, so the names are of the starting forms.", "total_charge": -1, "method": {"search": "A learned potential (OrbMol-v2), with a correction for the solvent that we fitted to DFT, searched at random for the complexes, intermediates and saddles, with protons passing directly or by way of the other molecules. It kept only paths on which the named etchant breaks the named bond, though a water may bind the centre too, and which leave the cluster's other bonds whole. So an attack by another of the molecules, on another bond or on a capping group may be faster. Most of that search ran on a quicker network that we taught to copy the potential, which then refined the lowest. All structures are closed shells, so no path by way of radicals, or of the solid's own electrons and holes, was searched.", "structures_and_vibrations": "B3LYP-D4 in PySCF, in a C-PCM continuum of water with SMD's radii (but at least 2 Å for metals), then converged the lowest candidates, followed each saddle downhill to both its ends by relaxations in short steps, and gave the vibrations, by differences of its forces. Its basis is def2-SVP on H to F, and def2-TZVP on heavier atoms without the main groups' f functions, with diffuse functions on N, chalcogens and halogens. Every structure, vibration and energy here is from DFT or beyond. ", "energies": "Final energies are single points by PySCF, in the def2-TZVPD basis with density fitting, in SMD's continuum of water at 25 °C, with SMD18's radii for Br and I and at least 2 Å for each metal. Elements past Kr have def2's scalar-relativistic core potentials, and there is no other relativity, no spin–orbit coupling and no counterpoise correction. The second continuum is C-PCM, with 1.2 times the van der Waals radii (1.32 Å for H, and at least 2.4 Å for metals) and no surface tensions. The values in a vacuum are on the same structures. There most ions with two or more negative charges don't bind their last electrons, which only the basis holds in. CCSD(T) is a composite estimate of its basis limit in a vacuum, with ωB97M-V's solvation energy added: Hartree–Fock in quadruple zeta, MP2's correlation extrapolated from triple and quadruple zeta (both by PySCF), and Psi4's DLPNO-CCSD(T) less its local MP2 in triple zeta, with its normal cut-offs, but for a tight one on pairs and looser ones on triples. The bases are jun-cc-pV(n+d)Z for H, B to F and Al to Cl, cc-pwCVnZ for the d block, and aug-cc-pwCVnZ less its highest diffuse shell for the heavier p block, with core potentials from Cu on. The d block's outer cores and the heavier p block's d shells are correlated, and other cores are frozen. On 14 small reactions of ours, the local approximation was 0.014 eV (0.6% of their mean size) from canonical CCSD(T) on average, and at most 0.04 eV (3%), and bound every complex a little too weakly.", "charges_and_bond_orders": "Charges, Wiberg's bond orders (both in intrinsic atomic orbitals) and frontier levels are ωB97M-V's in SMD. Atoms are numbered by their lines in that point's own structure, and angles are in degrees.", "free_energies": "A free energy adds to each method's energy the zero-point and thermal terms of a rigid rotor and harmonic oscillator, with Grimme's free-rotor entropy for soft modes, at 1 mol/L. Each state is the lowest arrangement that was found for it, with no symmetry number or entropy of conformers, so values are for one bond. Changes of conformer and of hydrogen bonds, the moves of protons away from an intermediate's centre or within the reactants' and products' complexes, and a metal's uptake of water are all taken to be fast.", "barriers_and_rates": "The barrier is the largest rise in free energy along the path, from the separate reactants, their complex, or any intermediate that is reached before that rise's top. B3LYP-D4, with estimated thermal terms, judges which minima off the path are so reached. But where such a minimum seemed deep enough to raise the barrier, and its way in lay within about 30 kJ/mol of that top, ωB97M-V at 25 °C settles it for all methods. Every method's barrier is along the path that is lowest by ωB97M-V, which needn't be its own lowest. Rates are Eyring's, with no tunnelling or recrossing. The continuum is that of pure water at 25 °C at every temperature, which is a rough stand-in for a hot or concentrated bath, and its own entropy is counted in the energy. Bringing molecules together costs a gas's entropy here, so a barrier from the separate reactants probably grows too fast with temperature, by roughly 15 kJ/mol in 100 K, and these rates give no reliable activation energy. One sort of minimum off the path doesn't count towards the barrier: one with another of the molecules on its centre, if breaking the named bond from there was found to be clearly easier than returning to the path."}, "known_errors": "These calculations missed their check against measurements, in every method. On 31 measured rates of molecules in water, ωB97M-V's barriers are 13 kJ/mol (17%) off on average, which is over a hundredfold in rate. It orders 49 of 53 clearly different pairs of molecules' rates rightly, but its differences are about as far off as the measured ones are large. Against 19 etch rates of Si, Ge and their compounds, each taken as one site's barrier, it's 27 kJ/mol (30%) off, and orders only 16 of 21 clear pairs rightly, so it doesn't predict selectivities. Its 22 activation energies are 30 kJ/mol (51%) too low on average. No molecule tested an oxidation, fluoride's attack on Si, or any bond of Si or Ge but Si–O, and nothing tested HfO₂, ZrO₂, a low-k film or any III–V compound but AlN. For Si–Si and Si–H bonds, ωB97M-V's barriers are 4 kJ/mol (5%) off on average against five etch rates of silicon, in baths with no oxidant. In our oxidations by peroxides, ωB97M-V is on average 14 kJ/mol (about 12% of the barrier) above CCSD(T) at 100 highest saddles whose O–O is over 1.7 Å, by up to 49, but on average level with it at 292 shorter ones. So a barrier with a long O–O is probably too high, and its choice between two mechanisms with unlike O–O lengths is unreliable. The products' complex is the lowest oxidised form that was found, which may lie further steps beyond the last saddle. In our own tests, three new searches in place of the one, with an earlier and less thorough way of following them up, moved 102 barriers by 4 kJ/mol (6%) on average, 13 of them by over 10, and by at most 26. Converging and vibrating the structures again in a triple-zeta basis on every atom moved 21 smaller cases' barriers by 1.2 kJ/mol (1.4%) on average, and by at most 4. The forces leave out the grid's response. Adding it, on a finer grid, moved 34 structures' free energies by 0.3 kJ/mol on average (0.4% of a typical barrier), and by at most 3.", "separate_reactants": {"about": "The zero of every level is the cluster alone at 1 mol/L, and the etchant together with its waters at 1 mol/L, each in the continuum. The etchant's waters are arranged as in a further search, for forms with fewer hydrogen bonds, whose softer vibrations lower the free energy. ", "cluster": {"centre": "Si2", "centre's_charge": 0.74, "centre's_neighbours": [{"atoms": "Si2–Si4", "group": "SiH₃, which leaves", "length_ang": 2.352, "bond_order": 0.97, "charge": 0.37}, {"atoms": "Si2–F1", "group": "F", "length_ang": 1.648, "bond_order": 0.59, "charge": -0.6, "hydrogen_bonds_accepted": 0, "angle_from_the_leaving_atom": 108}, {"atoms": "Si2–Si3", "group": "SiH₃", "length_ang": 2.352, "bond_order": 0.97, "charge": 0.37, "angle_from_the_leaving_atom": 114}, {"atoms": "Si2–H5", "group": "H", "length_ang": 1.486, "bond_order": 0.92, "charge": -0.14, "angle_from_the_leaving_atom": 110}], "highest_filled_eV": -9.706, "lowest_empty_eV": 0.716}, "etchant_with_its_waters": {"molecules": "HO₂⁻ + 3 H₂O", "highest_filled_eV": -8.871, "imaginary_modes_counted_as_real_per_cm": ["54i"]}}, "mechanism": "oxidation in several steps", "lowest_path_found": [{"point": "the reactants' complex", "molecules": "Si₃H₇F + HO₂⁻ + 3 H₂O", "free_energy_at_25_C_kJ_per_mol": {"ωB97M-V": 23.7, "PBE0-D3(BJ)": 28.5, "r²SCAN-D4": 26.4, "LC-ωPBE-D3(BJ)": 27.1, "CCSD(T)": 31.0, "ωB97M-V in C-PCM": 24.5}, "energy_without_thermal_terms_by_ωB97M-V_kJ_per_mol": -37.3, "centre": "Si2", "centre's_charge": 0.72, "centre's_neighbours": [{"atoms": "Si2–Si4", "group": "SiH₃, which leaves", "length_ang": 2.352, "bond_order": 0.97, "charge": 0.36}, {"atoms": "Si2–F1", "group": "F", "length_ang": 1.677, "bond_order": 0.54, "charge": -0.62, "hydrogen_bonds_accepted": 0, "angle_from_the_leaving_atom": 101}, {"atoms": "Si2–Si3", "group": "SiH₃", "length_ang": 2.346, "bond_order": 0.97, "charge": 0.38, "angle_from_the_leaving_atom": 116}, {"atoms": "Si2–H10", "group": "H", "length_ang": 1.478, "bond_order": 0.92, "charge": -0.14, "angle_from_the_leaving_atom": 116}]}, {"point": "held point 1", "what": "No lower saddle was found for this part, in which Si2–O6 forms. In its place this is the structure relaxed with Si2–O5 held apart, from which DFT falls to this part's other end when it's let go. But that descent doesn't close the held bond, and stops with those atoms still 2.94 Å apart.", "force_left_on_that_bond_eV_per_ang": 0.11, "free_energy_at_25_C_kJ_per_mol": {"ωB97M-V": 33.0, "PBE0-D3(BJ)": 38.0, "r²SCAN-D4": 31.7, "LC-ωPBE-D3(BJ)": 38.9, "CCSD(T)": 40.7, "ωB97M-V in C-PCM": 33.2}, "energy_without_thermal_terms_by_ωB97M-V_kJ_per_mol": -34.1, "centre": "Si2", "centre's_charge": 0.72, "centre's_neighbours": [{"atoms": "Si2–Si4", "group": "SiH₃, which leaves", "length_ang": 2.348, "bond_order": 0.97, "charge": 0.37}, {"atoms": "Si2–F1", "group": "F", "length_ang": 1.67, "bond_order": 0.55, "charge": -0.62, "hydrogen_bonds_accepted": 0, "angle_from_the_leaving_atom": 105}, {"atoms": "Si2–Si3", "group": "SiH₃", "length_ang": 2.346, "bond_order": 0.97, "charge": 0.38, "angle_from_the_leaving_atom": 116}, {"atoms": "Si2–O5", "group": "O(O)", "length_ang": 3.766, "bond_order": 0, "charge": -0.62, "hydrogen_bonds_accepted": 2, "angle_from_the_leaving_atom": 70}, {"atoms": "Si2–H10", "group": "H", "length_ang": 1.483, "bond_order": 0.92, "charge": -0.15, "angle_from_the_leaving_atom": 113}]}, {"point": "intermediate 1", "what": "an adduct", "molecules": "Si₃H₈O₂F⁻ + 3 H₂O", "free_energy_at_25_C_kJ_per_mol": {"ωB97M-V": 23.2, "PBE0-D3(BJ)": 30.3, "r²SCAN-D4": 24.5, "LC-ωPBE-D3(BJ)": 29.5, "CCSD(T)": 34.0, "ωB97M-V in C-PCM": 19.6}, "energy_without_thermal_terms_by_ωB97M-V_kJ_per_mol": -50.9, "centre": "Si2", "centre's_charge": 0.74, "centre's_neighbours": [{"atoms": "Si2–Si4", "group": "SiH₃, which leaves", "length_ang": 2.354, "bond_order": 0.96, "charge": 0.35}, {"atoms": "Si2–F1", "group": "F", "length_ang": 1.729, "bond_order": 0.46, "charge": -0.66, "hydrogen_bonds_accepted": 0, "angle_from_the_leaving_atom": 95}, {"atoms": "Si2–Si3", "group": "SiH₃", "length_ang": 2.352, "bond_order": 0.96, "charge": 0.36, "angle_from_the_leaving_atom": 118}, {"atoms": "Si2–O6", "group": "OH(O)", "length_ang": 2.086, "bond_order": 0.29, "charge": -0.42, "hydrogen_bonds_accepted": 0, "angle_from_the_leaving_atom": 88}, {"atoms": "Si2–H10", "group": "H", "length_ang": 1.488, "bond_order": 0.9, "charge": -0.17, "angle_from_the_leaving_atom": 120}]}, {"point": "saddle 1", "what": "Between the two ends of its descents, Si4–O5 forms and Si2–O6 breaks.", "unstable_mode_per_cm": "62i", "that_mode_mostly_changes": ["Si4–O5"], "free_energy_at_25_C_kJ_per_mol": {"ωB97M-V": 28.9, "PBE0-D3(BJ)": 35.0, "r²SCAN-D4": 29.8, "LC-ωPBE-D3(BJ)": 35.7, "CCSD(T)": 40.6, "ωB97M-V in C-PCM": 23.1}, "energy_without_thermal_terms_by_ωB97M-V_kJ_per_mol": -47.8, "centre": "Si2", "centre's_charge": 0.71, "centre's_neighbours": [{"atoms": "Si2–Si4", "group": "SiH₃, which leaves", "length_ang": 2.355, "bond_order": 0.95, "charge": 0.4}, {"atoms": "Si2–F1", "group": "F", "length_ang": 1.705, "bond_order": 0.49, "charge": -0.65, "hydrogen_bonds_accepted": 0, "angle_from_the_leaving_atom": 99}, {"atoms": "Si2–Si3", "group": "SiH₃", "length_ang": 2.356, "bond_order": 0.96, "charge": 0.34, "angle_from_the_leaving_atom": 120}, {"atoms": "Si2–O6", "group": "OH(O)", "length_ang": 2.268, "bond_order": 0.21, "charge": -0.43, "hydrogen_bonds_accepted": 0, "angle_from_the_leaving_atom": 80}, {"atoms": "Si2–H10", "group": "H", "length_ang": 1.482, "bond_order": 0.92, "charge": -0.16, "angle_from_the_leaving_atom": 118}], "other_changing_bonds": [{"atoms": "Si4–O5", "length_ang": 2.503, "bond_order": 0.11}]}, {"point": "intermediate 2", "what": "an intermediate with the bond whole", "molecules": "Si₃H₈O₂F⁻ + 3 H₂O", "free_energy_at_25_C_kJ_per_mol": {"ωB97M-V": 15.0, "PBE0-D3(BJ)": 15.8, "r²SCAN-D4": 10.2, "LC-ωPBE-D3(BJ)": 26.8, "CCSD(T)": 24.0, "ωB97M-V in C-PCM": 6.7}, "energy_without_thermal_terms_by_ωB97M-V_kJ_per_mol": -63.2, "centre": "Si2", "centre's_charge": 0.57, "centre's_neighbours": [{"atoms": "Si2–Si4", "group": "SiH₃(O), which leaves", "length_ang": 2.275, "bond_order": 0.97, "charge": 0.61}, {"atoms": "Si2–F1", "group": "F", "length_ang": 1.693, "bond_order": 0.48, "charge": -0.62, "hydrogen_bonds_accepted": 1, "angle_from_the_leaving_atom": 125}, {"atoms": "Si2–Si3", "group": "SiH₃", "length_ang": 2.348, "bond_order": 0.97, "charge": 0.34, "angle_from_the_leaving_atom": 105}, {"atoms": "Si2–H10", "group": "H", "length_ang": 1.487, "bond_order": 0.92, "charge": -0.15, "angle_from_the_leaving_atom": 108}]}, {"point": "saddle 2", "what": "Between the two ends of its descents, Si2–O5 forms and Si4–O5 breaks.", "unstable_mode_per_cm": "32i", "that_mode_mostly_changes": ["Si2–O5", "Si4–O5"], "free_energy_at_25_C_kJ_per_mol": {"ωB97M-V": 31.4, "PBE0-D3(BJ)": 37.3, "r²SCAN-D4": 30.7, "LC-ωPBE-D3(BJ)": 41.0, "CCSD(T)": 38.5, "ωB97M-V in C-PCM": 25.9}, "energy_without_thermal_terms_by_ωB97M-V_kJ_per_mol": -44.6, "centre": "Si2", "centre's_charge": 0.68, "centre's_neighbours": [{"atoms": "Si2–Si4", "group": "SiH₃(O), which leaves", "length_ang": 2.337, "bond_order": 0.94, "charge": 0.48}, {"atoms": "Si2–F1", "group": "F", "length_ang": 1.665, "bond_order": 0.57, "charge": -0.61, "hydrogen_bonds_accepted": 0, "angle_from_the_leaving_atom": 111}, {"atoms": "Si2–Si3", "group": "SiH₃", "length_ang": 2.355, "bond_order": 0.97, "charge": 0.36, "angle_from_the_leaving_atom": 117}, {"atoms": "Si2–O5", "group": "O(O)(Si)", "length_ang": 2.872, "bond_order": 0.07, "charge": -0.53, "hydrogen_bonds_accepted": 2, "angle_from_the_leaving_atom": 45}, {"atoms": "Si2–H10", "group": "H", "length_ang": 1.491, "bond_order": 0.92, "charge": -0.16, "angle_from_the_leaving_atom": 111}], "other_changing_bonds": [{"atoms": "Si4–O5", "length_ang": 2.058, "bond_order": 0.25}]}, {"point": "intermediate 3", "what": "an adduct", "molecules": "Si₃H₈O₂F⁻ + 3 H₂O", "free_energy_at_25_C_kJ_per_mol": {"ωB97M-V": -23.4, "PBE0-D3(BJ)": -15.6, "r²SCAN-D4": -22.0, "LC-ωPBE-D3(BJ)": -16.3, "CCSD(T)": -14.9, "ωB97M-V in C-PCM": -27.7}, "energy_without_thermal_terms_by_ωB97M-V_kJ_per_mol": -95.3, "centre": "Si2", "centre's_charge": 0.78, "centre's_neighbours": [{"atoms": "Si2–Si4", "group": "SiH₃, which leaves", "length_ang": 2.365, "bond_order": 0.92, "charge": 0.32}, {"atoms": "Si2–F1", "group": "F", "length_ang": 1.79, "bond_order": 0.4, "charge": -0.68, "hydrogen_bonds_accepted": 0, "angle_from_the_leaving_atom": 88}, {"atoms": "Si2–Si3", "group": "SiH₃", "length_ang": 2.356, "bond_order": 0.94, "charge": 0.32, "angle_from_the_leaving_atom": 120}, {"atoms": "Si2–O5", "group": "O(O)", "length_ang": 1.871, "bond_order": 0.44, "charge": -0.52, "hydrogen_bonds_accepted": 2, "angle_from_the_leaving_atom": 87}, {"atoms": "Si2–H10", "group": "H", "length_ang": 1.489, "bond_order": 0.9, "charge": -0.18, "angle_from_the_leaving_atom": 122}]}, {"point": "saddle 3", "what": "Between the two ends of its descents, Si4–O5 forms, Si2–Si4 breaks, O5–O6 breaks and H19 moves from O7 to O6.", "unstable_mode_per_cm": "387i", "that_mode_mostly_changes": ["O5–O6", "Si4–O5"], "free_energy_at_25_C_kJ_per_mol": {"ωB97M-V": 9.5, "PBE0-D3(BJ)": 2.5, "r²SCAN-D4": -23.8, "LC-ωPBE-D3(BJ)": 32.7, "CCSD(T)": 4.6, "ωB97M-V in C-PCM": 3.3}, "energy_without_thermal_terms_by_ωB97M-V_kJ_per_mol": -60.5, "centre": "Si2", "centre's_charge": 0.93, "centre's_neighbours": [{"atoms": "Si2–Si4", "group": "SiH₃, which leaves", "length_ang": 2.471, "bond_order": 0.69, "charge": 0.28}, {"atoms": "Si2–F1", "group": "F", "length_ang": 1.752, "bond_order": 0.42, "charge": -0.62, "hydrogen_bonds_accepted": 2, "angle_from_the_leaving_atom": 165}, {"atoms": "Si2–Si3", "group": "SiH₃", "length_ang": 2.356, "bond_order": 0.92, "charge": 0.29, "angle_from_the_leaving_atom": 94}, {"atoms": "Si2–O5", "group": "O(O)", "length_ang": 1.714, "bond_order": 0.66, "charge": -0.58, "hydrogen_bonds_accepted": 0, "angle_from_the_leaving_atom": 72}, {"atoms": "Si2–H10", "group": "H", "length_ang": 1.494, "bond_order": 0.85, "charge": -0.2, "angle_from_the_leaving_atom": 94}], "other_changing_bonds": [{"atoms": "Si4–O5", "length_ang": 2.547, "bond_order": 0.14}, {"atoms": "O5–O6", "length_ang": 1.612, "bond_order": 0.81}], "other_imaginary_modes_counted_as_real_per_cm": ["10i"]}, {"point": "the products' complex", "molecules": "Si₃H₈O₂F⁻ + 3 H₂O", "free_energy_at_25_C_kJ_per_mol": {"ωB97M-V": -541.5, "PBE0-D3(BJ)": -507.2, "r²SCAN-D4": -523.7, "LC-ωPBE-D3(BJ)": -526.9, "CCSD(T)": -542.8, "ωB97M-V in C-PCM": -546.6}, "energy_without_thermal_terms_by_ωB97M-V_kJ_per_mol": -623.6, "centre": "Si2", "centre's_charge": 1.26, "centre's_neighbours": [{"atoms": "Si2–Si4", "group": "SiH₃(O), which leaves", "length_ang": 3.127, "bond_order": 0, "charge": 0.99}, {"atoms": "Si2–F1", "group": "F", "length_ang": 1.776, "bond_order": 0.43, "charge": -0.68, "hydrogen_bonds_accepted": 0}, {"atoms": "Si2–Si3", "group": "SiH₃", "length_ang": 2.359, "bond_order": 0.9, "charge": 0.28}, {"atoms": "Si2–O5", "group": "O(Si)", "length_ang": 1.826, "bond_order": 0.47, "charge": -1.01, "hydrogen_bonds_accepted": 2}, {"atoms": "Si2–O6", "group": "OH", "length_ang": 1.702, "bond_order": 0.67, "charge": -0.88, "hydrogen_bonds_accepted": 1}, {"atoms": "Si2–H10", "group": "H", "length_ang": 1.485, "bond_order": 0.85, "charge": -0.23}]}], "barrier": {"at_25_C_kJ_per_mol": {"ωB97M-V": 33.0, "PBE0-D3(BJ)": 38.0, "r²SCAN-D4": 31.7, "LC-ωPBE-D3(BJ)": 49.1, "CCSD(T)": 40.7, "ωB97M-V in C-PCM": 33.2}, "range_over_the_methods_kJ_per_mol": 17.4, "that_range_as_percent_of_ωB97M-V's_barrier": 53, "by_ωB97M-V_it_runs": "from the separate reactants to held point 1", "its_parts_by_ωB97M-V_kJ_per_mol": {"energy_in_a_vacuum": -74.1, "the_continuum": 40.0, "zero_point_energy": 10.2, "thermal_enthalpy": -2.9, "minus_T_times_entropy": 59.7}, "the_same_rise_by_the_structures'_B3LYP-D4_kJ_per_mol": 37.5}, "rates": [{"celsius": 25, "barrier_by_ωB97M-V_kJ_per_mol": 33.0, "log10_of_the_rate_per_second_with_1_mol_per_L_of_etchant": {"ωB97M-V": 7.0, "PBE0-D3(BJ)": 6.1, "r²SCAN-D4": 7.2, "LC-ωPBE-D3(BJ)": 4.2, "CCSD(T)": 5.7, "ωB97M-V in C-PCM": 7.0}, "log10_of_the_dilute_rate_constant_from_the_separate_reactants_by_ωB97M-V_L_per_mol_s": 7.0}, {"celsius": 80, "barrier_by_ωB97M-V_kJ_per_mol": 43.8, "log10_of_the_rate_per_second_with_1_mol_per_L_of_etchant": {"ωB97M-V": 6.4, "PBE0-D3(BJ)": 5.6, "r²SCAN-D4": 6.6, "LC-ωPBE-D3(BJ)": 5.1, "CCSD(T)": 5.1, "ωB97M-V in C-PCM": 6.4}}], "another_path": {"mechanism": "oxidation in several steps", "points": ["the reactants' complex", {"point": "held point 2", "what": "No lower saddle was found for this part, in which Si2–O5 forms. In its place this is the structure relaxed with Si2–O5 held apart, from which DFT falls to the bonded side when it's let go.", "force_left_on_that_bond_eV_per_ang": 0.08, "free_energy_at_25_C_kJ_per_mol": {"ωB97M-V": 45.4, "PBE0-D3(BJ)": 45.8, "r²SCAN-D4": 43.2, "LC-ωPBE-D3(BJ)": 48.7, "CCSD(T)": 47.8, "ωB97M-V in C-PCM": 48.5}, "energy_without_thermal_terms_by_ωB97M-V_kJ_per_mol": -18.7, "centre": "Si2", "centre's_charge": 0.73, "centre's_neighbours": [{"atoms": "Si2–Si4", "group": "SiH₃, which leaves", "length_ang": 2.356, "bond_order": 0.97, "charge": 0.37}, {"atoms": "Si2–F1", "group": "F", "length_ang": 1.65, "bond_order": 0.59, "charge": -0.6, "hydrogen_bonds_accepted": 0, "angle_from_the_leaving_atom": 107}, {"atoms": "Si2–Si3", "group": "SiH₃", "length_ang": 2.353, "bond_order": 0.97, "charge": 0.36, "angle_from_the_leaving_atom": 113}, {"atoms": "Si2–O5", "group": "O(O)", "length_ang": 3.767, "bond_order": 0, "charge": -0.6, "hydrogen_bonds_accepted": 2, "angle_from_the_leaving_atom": 70}, {"atoms": "Si2–H10", "group": "H", "length_ang": 1.485, "bond_order": 0.92, "charge": -0.14, "angle_from_the_leaving_atom": 112}], "other_imaginary_modes_counted_as_real_per_cm": ["16i"]}, "intermediate 3", "saddle 3", "the products' complex"], "barrier_at_25_C_kJ_per_mol": {"ωB97M-V": 45.4, "PBE0-D3(BJ)": 45.8, "r²SCAN-D4": 43.2, "LC-ωPBE-D3(BJ)": 49.1, "CCSD(T)": 47.8, "ωB97M-V in C-PCM": 48.5}}, "other_minima": [{"point": "intermediate 4", "what": "an adduct", "molecules": "Si₃H₈OF⁻ + H₂O₂ + 2 H₂O", "free_energy_at_25_C_kJ_per_mol": {"ωB97M-V": -2.8, "PBE0-D3(BJ)": 1.0, "r²SCAN-D4": 0.4, "LC-ωPBE-D3(BJ)": 1.0, "CCSD(T)": 7.0, "ωB97M-V in C-PCM": -11.7}, "energy_without_thermal_terms_by_ωB97M-V_kJ_per_mol": -78.5, "centre": "Si2", "centre's_charge": 0.78, "centre's_neighbours": [{"atoms": "Si2–Si4", "group": "SiH₃, which leaves", "length_ang": 2.355, "bond_order": 0.94, "charge": 0.32}, {"atoms": "Si2–F1", "group": "F", "length_ang": 1.792, "bond_order": 0.4, "charge": -0.69, "hydrogen_bonds_accepted": 0, "angle_from_the_leaving_atom": 92}, {"atoms": "Si2–Si3", "group": "SiH₃", "length_ang": 2.356, "bond_order": 0.95, "charge": 0.32, "angle_from_the_leaving_atom": 120}, {"atoms": "Si2–O9", "group": "OH", "length_ang": 1.89, "bond_order": 0.44, "charge": -0.85, "hydrogen_bonds_accepted": 2, "angle_from_the_leaving_atom": 90}, {"atoms": "Si2–H10", "group": "H", "length_ang": 1.487, "bond_order": 0.9, "charge": -0.18, "angle_from_the_leaving_atom": 120}], "imaginary_modes_counted_as_real_per_cm": ["14i"]}], "ways_into_side_wells": [{"from": "the reactants' complex", "to": "intermediate 4", "point": "held point 3", "what": "No lower saddle was found for this part, in which Si2–O9 forms and H23 moves from O9 to O5. In its place this is the structure relaxed with Si2–O9 held apart, from which DFT falls to the bonded side when it's let go.", "force_left_on_that_bond_eV_per_ang": 0.13, "free_energy_at_25_C_kJ_per_mol": {"ωB97M-V": 31.9, "PBE0-D3(BJ)": 34.1, "r²SCAN-D4": 31.7, "LC-ωPBE-D3(BJ)": 33.8, "CCSD(T)": 35.7, "ωB97M-V in C-PCM": 36.3}, "energy_without_thermal_terms_by_ωB97M-V_kJ_per_mol": -24.9, "centre": "Si2", "centre's_charge": 0.73, "centre's_neighbours": [{"atoms": "Si2–Si4", "group": "SiH₃, which leaves", "length_ang": 2.354, "bond_order": 0.97, "charge": 0.37}, {"atoms": "Si2–F1", "group": "F", "length_ang": 1.654, "bond_order": 0.58, "charge": -0.6, "hydrogen_bonds_accepted": 0, "angle_from_the_leaving_atom": 106}, {"atoms": "Si2–Si3", "group": "SiH₃", "length_ang": 2.356, "bond_order": 0.97, "charge": 0.38, "angle_from_the_leaving_atom": 116}, {"atoms": "Si2–O9", "group": "OH₂", "length_ang": 3.366, "bond_order": 0.03, "charge": -0.85, "hydrogen_bonds_accepted": 0, "angle_from_the_leaving_atom": 84}, {"atoms": "Si2–H10", "group": "H", "length_ang": 1.485, "bond_order": 0.92, "charge": -0.14, "angle_from_the_leaving_atom": 111}]}], "net_reaction": {"about": "That bond's reaction with the neutral reagent, between separate molecules in the continuum with no explicit water, each at 1 mol/L but for water, which is pure. The path's own products may differ from these, as by taking up water. Against eight measured equilibria, ωB97M-V's net reactions are 28 kJ/mol (109%) too favourable for the four in which HF replaces a borate's OH, and 6 (47%) off on average for the rest.", "smiles": "F[SiH]([SiH3])[SiH3] + OO >> F[SiH]([SiH3])O[SiH3] + O", "free_energy_at_25_C_kJ_per_mol": {"ωB97M-V": -527.6, "PBE0-D3(BJ)": -500.8, "r²SCAN-D4": -515.2, "LC-ωPBE-D3(BJ)": -516.3, "CCSD(T)": -537.2, "ωB97M-V in C-PCM": -529.8}, "energy_without_thermal_terms_by_ωB97M-V_kJ_per_mol": -545.0}, "other_saddles_or_held_points": {"about": "These are the structures' own B3LYP-D4 energies, with no thermal terms, above the reactants' complex. None is on the paths above.", "list": [{"between": ["intermediate 3", "a side reaction's product"], "is_a_saddle": false, "energy_kJ_per_mol": 3.0, "changing_bonds_ang": ["Si–O 4.17"]}, {"between": ["the reactants' complex", "an adduct"], "is_a_saddle": false, "energy_kJ_per_mol": 10.1, "changing_bonds_ang": ["Si–O 3.37"]}, {"between": ["intermediate 4", "intermediate 2"], "is_a_saddle": true, "energy_kJ_per_mol": 10.3, "changing_bonds_ang": ["Si–O 2.89", "Si–O 2.37"]}, {"between": ["intermediate 4", "intermediate 3"], "is_a_saddle": true, "energy_kJ_per_mol": 13.1, "changing_bonds_ang": ["Si–O 3.27", "Si–O 2.80"]}]}, "starts_in_the_search": 8235, "doubts": ["Some of these results are doubtful; see the notes after them."], "series": ["Si(SiH₃)–SiH₃, with H or F on the centre, in which what changes is the number of F groups on the centre", "SiH(SiH₃)F–SiH₃ with each etchant"], "structures_ang": {"the separate cluster": ["F -0.343 1.756 -1.430", "Si 0.253 0.349 -0.811", "Si -1.535 -1.158 -0.560", "Si 1.355 0.847 1.206", "H 1.220 -0.153 -1.822", "H -0.989 -2.445 -0.057", "H -2.519 -0.628 0.420", "H -2.216 -1.387 -1.861", "H 1.949 -0.410 1.734", "H 0.391 1.387 2.200", "H 2.435 1.843 0.982"], "the reactants' complex": ["F -3.456 0.036 0.565", "Si -1.793 0.172 0.402", "Si -1.472 2.332 -0.455", "Si -1.097 -0.188 2.619", "O 1.265 -0.757 -0.809", "O 0.698 0.382 -0.101", "O 0.319 -0.313 -3.250", "O 0.728 -2.854 0.694", "O 3.815 -0.154 -1.121", "H -1.506 -0.927 -0.544", "H -2.745 3.105 -0.413", "H -1.015 2.284 -1.869", "H -0.466 3.074 0.347", "H -1.423 -1.572 3.058", "H -1.835 0.753 3.507", "H 0.358 0.042 2.809", "H 1.263 0.467 0.687", "H 0.669 -0.482 -2.323", "H -0.107 0.555 -3.194", "H -0.220 -3.023 0.595", "H 0.907 -2.052 0.111", "H 2.847 -0.395 -0.985", "H 4.266 -0.487 -0.331"], "held point 1": ["F 2.807 1.624 -2.286", "Si 1.782 0.934 -1.162", "Si 3.132 -0.561 0.043", "Si 0.050 -0.017 -2.429", "O -0.445 -1.159 1.039", "O 0.217 0.118 0.754", "O -0.939 -0.963 3.590", "O -2.075 1.694 0.738", "O -2.866 -0.861 0.189", "H 1.354 2.116 -0.375", "H 3.348 -0.084 1.434", "H 2.513 -1.910 0.092", "H 4.465 -0.693 -0.609", "H -1.230 0.705 -2.209", "H 0.373 0.058 -3.882", "H -0.144 -1.447 -2.080", "H -0.525 0.770 0.778", "H -0.749 -1.039 2.594", "H -1.645 -0.303 3.655", "H -2.536 0.865 0.455", "H -2.085 2.267 -0.044", "H -2.903 -1.072 -0.756", "H -1.898 -1.041 0.472"], "intermediate 1": ["F 2.545 1.557 -1.980", "Si 1.434 0.998 -0.778", "Si 2.795 -0.769 -0.032", "Si -0.295 0.506 -2.298", "O -0.405 -0.891 0.498", "O 0.146 0.432 0.761", "O 0.074 -2.149 2.746", "O -2.090 1.854 1.131", "O -3.012 -0.655 0.591", "H 1.404 2.276 -0.018", "H 2.620 -1.109 1.405", "H 2.549 -2.006 -0.825", "H 4.233 -0.425 -0.232", "H -0.141 1.359 -3.514", "H -0.231 -0.903 -2.777", "H -1.664 0.753 -1.774", "H -0.651 1.032 0.884", "H -0.095 -1.665 1.874", "H 1.039 -2.184 2.818", "H -2.637 1.057 0.919", "H -2.252 2.473 0.402", "H -3.356 -0.748 -0.310", "H -2.011 -0.792 0.509"], "saddle 1": ["F -1.190 0.734 -3.127", "Si -0.533 0.792 -1.555", "Si 1.726 1.102 -2.149", "Si -1.271 -1.293 -0.749", "O -0.789 0.119 1.261", "O 0.224 0.914 0.579", "O -2.842 1.733 1.616", "O 2.423 -0.542 1.186", "O 0.496 -1.521 2.864", "H -1.238 2.009 -1.088", "H 2.414 -0.214 -2.272", "H 1.852 1.793 -3.463", "H 2.475 1.899 -1.140", "H -2.585 -1.362 -0.058", "H -1.533 -2.071 -2.017", "H -0.238 -2.119 -0.073", "H 1.071 0.413 0.750", "H -3.082 2.048 0.732", "H -2.051 1.129 1.462", "H 1.890 -1.060 1.839", "H 2.637 -1.171 0.480", "H -0.057 -0.914 2.275", "H 0.203 -2.419 2.648"], "intermediate 2": ["F 2.067 -0.816 -1.798", "Si 0.534 -0.206 -2.179", "Si -0.917 -2.046 -2.042", "Si -0.525 1.467 -1.058", "O 0.685 1.851 0.225", "O 0.169 2.778 1.233", "O -0.949 0.989 2.948", "O 2.204 -0.235 1.059", "O -0.126 -1.397 1.880", "H 0.733 0.231 -3.587", "H -1.567 -2.375 -3.341", "H -1.994 -1.789 -1.049", "H -0.190 -3.272 -1.604", "H -1.648 1.098 -0.152", "H -1.333 0.795 -2.378", "H -0.634 2.841 -1.629", "H -0.240 2.152 1.893", "H -0.561 1.048 3.834", "H -0.682 0.095 2.613", "H 2.464 -0.599 0.196", "H 1.702 0.588 0.821", "H 0.036 -2.100 2.527", "H 0.772 -1.097 1.588"], "saddle 2": ["F -0.783 3.267 1.899", "Si -0.381 1.811 1.200", "Si 1.942 1.964 0.837", "Si -1.732 1.350 -0.651", "O -0.579 -0.354 -0.675", "O 0.721 -0.140 -1.300", "O -0.286 -2.155 1.290", "O 2.168 -2.110 0.047", "O -1.594 -2.203 -2.331", "H -0.613 0.828 2.297", "H 2.268 2.566 -0.482", "H 2.532 2.852 1.881", "H 2.615 0.645 0.947", "H -2.654 2.586 -0.567", "H -2.798 0.318 -0.474", "H -1.201 1.610 -2.019", "H 1.286 -0.813 -0.849", "H -2.555 -2.196 -2.209", "H -0.815 -2.926 1.037", "H 2.808 -1.663 0.623", "H 1.378 -2.264 0.619", "H -0.471 -1.472 0.586", "H -1.257 -1.502 -1.706"], "intermediate 3": ["F -0.921 3.195 -0.343", "Si -0.266 1.542 -0.542", "Si 0.997 1.845 1.422", "Si -2.486 0.739 -0.395", "O 0.271 -0.232 -0.799", "O 1.701 -0.290 -1.080", "O -0.661 -1.583 -2.975", "O 2.526 -2.044 0.892", "O -0.212 -2.100 1.136", "H 0.340 1.925 -1.847", "H 2.013 2.929 1.268", "H 0.103 2.286 2.535", "H 1.723 0.643 1.917", "H -3.062 1.109 0.930", "H -2.675 -0.731 -0.548", "H -3.346 1.393 -1.424", "H 2.038 -0.896 -0.370", "H -0.566 -1.646 1.916", "H -0.355 -1.092 -2.172", "H 2.929 -1.532 1.610", "H 1.588 -2.173 1.172", "H -1.550 -1.890 -2.745", "H -0.129 -1.395 0.445"], "saddle 3": ["F -0.248 1.428 1.481", "Si -0.792 -0.238 1.476", "Si -2.086 -0.076 -0.486", "Si -0.911 -2.705 1.564", "O 0.815 -0.835 1.450", "O 2.048 0.195 1.325", "O 2.499 -0.260 -1.315", "O 0.877 1.465 -2.675", "O 0.166 3.238 -0.648", "H -1.560 -0.057 2.745", "H -2.599 1.287 -0.805", "H -1.282 -0.527 -1.658", "H -3.264 -0.985 -0.397", "H -2.351 -3.086 1.747", "H -0.468 -3.414 0.326", "H -0.189 -3.354 2.699", "H 1.566 1.041 1.422", "H 3.435 -0.086 -1.496", "H 2.382 -0.069 -0.348", "H 0.104 0.943 -2.939", "H 1.467 0.820 -2.206", "H 0.398 2.617 -1.377", "H -0.008 2.656 0.114"], "the products' complex": ["F 1.896 2.290 -0.718", "Si 0.734 0.992 -0.372", "Si -0.640 1.934 -2.043", "Si -1.871 -0.283 0.795", "O -0.426 -0.364 0.011", "O 0.602 1.531 1.237", "O -0.478 -1.970 -2.260", "O 1.469 -0.415 3.087", "O 1.071 -2.434 1.105", "H 1.775 -0.015 -0.699", "H 0.075 1.970 -3.352", "H -1.929 1.223 -2.285", "H -0.986 3.351 -1.724", "H -2.767 -1.335 0.251", "H -1.715 -0.513 2.253", "H -2.516 1.041 0.593", "H 1.095 2.349 1.398", "H 1.409 -1.203 2.507", "H -0.457 -1.430 -1.438", "H 1.152 0.310 2.506", "H 0.559 -1.738 0.630", "H 0.076 -2.738 -2.058", "H 1.872 -2.556 0.575"], "held point 2": ["F 1.075 3.728 1.547", "Si 0.705 2.319 0.772", "Si 2.732 1.255 0.228", "Si -0.568 2.878 -1.131", "O -1.010 -0.750 -0.582", "O -0.205 -1.069 -1.765", "O -1.045 -3.818 1.548", "O -2.682 -2.731 -0.460", "O 0.532 -1.509 1.350", "H -0.085 1.536 1.756", "H 2.474 0.172 -0.753", "H 3.643 2.255 -0.388", "H 3.388 0.688 1.435", "H -0.143 4.218 -1.614", "H -2.022 2.914 -0.830", "H -0.315 1.891 -2.213", "H -0.024 -0.191 -2.141", "H 0.408 -0.886 2.080", "H -1.679 -3.555 0.843", "H -2.040 -1.942 -0.553", "H -2.641 -3.195 -1.309", "H -0.431 -3.049 1.582", "H -0.068 -1.160 0.596"], "intermediate 4": ["F -1.453 0.456 2.772", "Si -0.723 0.557 1.138", "Si -2.831 0.976 0.175", "Si 0.659 2.359 1.762", "O -0.831 -2.502 -1.396", "O -0.702 -1.351 -2.259", "O 2.555 -0.531 -0.542", "O 1.771 -3.090 -1.020", "O 0.095 0.515 -0.566", "H -0.229 -0.838 1.288", "H -3.780 1.676 1.089", "H -2.732 1.803 -1.064", "H -3.502 -0.296 -0.230", "H 0.752 3.371 0.667", "H 2.058 1.896 2.008", "H 0.230 3.087 2.991", "H -0.428 -0.622 -1.618", "H 2.129 -2.181 -0.837", "H 2.916 -0.382 0.345", "H 0.117 -2.789 -1.277", "H 2.215 -3.378 -1.832", "H 0.055 1.350 -1.058", "H 1.660 -0.087 -0.536"], "held point 3": ["F 3.382 -1.128 2.154", "Si 1.974 -0.342 1.786", "Si 2.452 1.071 -0.039", "Si 0.384 -2.035 1.409", "O -1.471 0.598 -1.017", "O -1.387 1.725 -1.948", "O -4.045 0.109 -0.804", "O -0.302 -1.350 -2.333", "O -0.634 1.707 1.209", "H 1.650 0.434 3.010", "H 1.452 0.917 -1.123", "H 3.787 0.698 -0.582", "H 2.501 2.493 0.388", "H 0.828 -2.902 0.288", "H -0.945 -1.458 1.092", "H 0.268 -2.872 2.634", "H -0.428 1.871 -2.020", "H -4.271 -0.460 -1.554", "H -3.058 0.294 -0.909", "H -0.740 -0.606 -1.809", "H 0.642 -1.258 -2.144", "H -1.074 1.245 1.937", "H -0.968 1.248 0.374"]}, "notes_on_the_results": {"doubts": ["A side branch leads to intermediate 4, with another of the molecules bound to the centre. By our calculation of a like case, in which that molecule is the etchant, breaking the named bond from there, or one like it, is easier than returning to the path. That rival reaction may well be the main one, and the barrier leaves its branch out.", "The highest point of the climb is held point 1, and no saddle, so the barrier is only a rough one."]}, "run_times": ["search by a learned potential (OrbMol-v2) plus a model of solvation, 5 runs (11 to 23 atoms): 21 to 1,072 s each on 16 vCPUs (AMD EPYC).", "convergence of saddles, with the descents to their ends, by B3LYP-D4 in C-PCM water, in PySCF, 10 runs (23 atoms): 296 to 1,227 s each on 8 vCPUs (AMD EPYC, Intel Xeon).", "relaxation of the lowest candidates by B3LYP-D4 in C-PCM water, in PySCF, 6 runs (23 atoms): 281 to 632 s each on 8 vCPUs (AMD EPYC, Intel Xeon).", "vibrations by B3LYP-D4 in C-PCM water, in PySCF, 12 runs (23 atoms): 376 to 616 s each on 16 vCPUs (AMD EPYC).", "def2-TZVPD single points in PySCF, in four functionals in SMD water, and in ωB97M-V also in C-PCM and a vacuum, 20 runs (3 to 23 atoms): 18 to 750 s each on 4 vCPUs (AMD EPYC, Intel Xeon).", "relaxation of the lowest candidates by B3LYP-D4 in C-PCM water, in PySCF, 6 runs (3 to 12 atoms): 17 to 185 s each on 4 vCPUs (AMD EPYC).", "vibrations by B3LYP-D4 in C-PCM water, in PySCF, 6 runs (3 to 12 atoms): 7 to 217 s each on 4 vCPUs (AMD EPYC).", "search by a learned potential (OrbMol-v2) plus a model of solvation, with no result as it stopped with an error: 42 s on 16 vCPUs (Intel Xeon).", "search by a learned potential (OrbMol-v2) plus a model of solvation, 2 runs (3 to 4 atoms): 10 to 60 s each on 4 vCPUs (AMD EPYC)."]}